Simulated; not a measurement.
{"formula": "MgSnN2", "space_group": "Pna2_1", "property": "point defect", "of": {"defect": "Co on Sn's site"}, "method": {"name": "HSE06 supercell at one k-point, with the atoms held where r²SCAN left them after a search in PBEsol, and corrected for its size", "program": "VASP 6.6.1, with our DFT code for the band gap and the permittivities, and pydefect 0.10.1 for the correction", "known_error": "Twelve levels of V to Ni in five semiconductors, none an oxide or halide, lay 0.2 eV too near the valence band on average and up to 0.75."}, "notes": ["Charges from +3 to −3 were calculated, in a supercell of 64 atoms whose images lie 10.6 Å apart. There, at one mean-value k-point, away from Γ, VASP relaxed 35 defect structures with PBEsol, and then, with r²SCAN, the best at each charge that the defect held. A relaxation stops, often at its first step in the second functional, once it is predicted to gain under 4 meV more in the first or 8 meV in the second, and that gain is counted. One that runs out of steps may have up to 50 meV left. The size correction (after Kumagai and Oba) uses a static permittivity of 8.8 to 10.4 by axis.", "Where Co has a partly filled d or f shell, its levels are less sure, since its structures and spins come from semilocal functionals, and a hybrid too can misplace such a shell.", "Only the nearest neighbours are listed, so longer bonds may be left out.", "The remaining notes are on the crystal's structure and ground state.", "The gap in r²SCAN is typically 20 to 30% too narrow, by our tests."], "structure": {"cell": {"a": 5.913, "b": 6.878, "c": 5.477}, "sites": [["Mg", "4a", 0.0831, 0.1246, 0], ["Sn", "4a", 0.0834, 0.6257, 0.0029], ["N", "4a", 0.0788, 0.6221, 0.382], ["N", "4a", 0.0852, 0.1276, 0.3843]], "relaxed_in": "r²SCAN", "starting_structure": "a calculated one from the Materials Project"}, "values": {"host_band_gap_eV": 2.27, "stable_charges": [1, 0, -1], "transition_levels": [{"charges": "+1/0", "above_valence_band_eV": 0.49, "below_conduction_band_eV": 1.78}, {"charges": "0/-1", "above_valence_band_eV": 1.25, "below_conduction_band_eV": 1.02}]}, "ground_state": {"method": "r²SCAN", "program": "our DFT code", "energy_above_hull_meV_per_atom": 0, "magnetic_order": "none"}, "notes_on_the_results": {"notes": ["VASP then ran HSE06 on five of the defect's structures and on the perfect cell, with the atoms held. Those are the states that were stable in r²SCAN or might become so, with any other spin that lay lowest in PBEsol but that neither of the two could hold, and the hybrid hasn't tested any other charge. The valence-band top is the perfect cell's highest level, moved by r²SCAN's step from its k-point to the true top, and the gap of 2.3 eV is HSE06's by our DFT code. These values leave out spin–orbit coupling, which hardly changes the ground state's gap.", "As the Fermi level rises through the gap, the defect's charge goes from +1 to 0, then −1. (+1/0) lies 0.49 eV above the valence-band top and 1.78 eV below the conduction-band bottom. (0/−1) lies 1.25 eV above the valence-band top and 1.02 eV below the conduction-band bottom.", "Counting from the valence-band top, the study from r²SCAN's energies, in the same gap, has (+2/+1) at 0.15 eV; (+1/0) at 1.04 eV; (0/−1) at 1.78 eV.", "At a charge of −1, with four unpaired electrons and 81% of the atoms' spin on one Co, it has 4 N at 1.96 Å, where Sn had 4 N at 2.07 Å. At a charge of 0, with five unpaired electrons and 69% of the atoms' spin on one Co, it has 4 N at 1.91 to 1.94 Å, where Sn had 4 N at 2.07 Å. At a charge of +1, it has 4 N at 1.79 to 1.82 Å, where Sn had 4 N at 2.07 Å.", "In HSE06 some of the charge is in a band at a charge of +3, so that state is left out."]}, "run_times": {"this_property": ["Our DFT code, r²SCAN single point (16 atoms, 48 k-points): 25 s on 4 vCPUs (AMD EPYC 7R43).", "Our DFT code, HSE06 single point (16 atoms, 54 k-points): 64 s on 16 vCPUs (Intel Xeon).", "Our DFT code, r²SCAN single point with band energies (16 atoms, 108 k-points, bands at 4 k-points): 27 s on 4 vCPUs (Intel Xeon Platinum 8488C).", "Our DFT code, r²SCAN DFPT Γ-point phonons, permittivity and Born charges with their ground state (16 atoms, 72 k-points, 294-point k-mesh for the density and further k-points of its own for the field's response): 64 s on 16 vCPUs (AMD EPYC).", "pydefect, finite-size charge corrections, 44 runs: 2 to 3 s each on 4 vCPUs, summing to 97 s.", "Its runs, timed or not, include those on the perfect crystal, and the semilocal search for the defect's structures."]}}